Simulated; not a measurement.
{"formula": "Sm2O3", "space_group": "C2/m", "property": "the gap in a hybrid that is tuned to an exact condition in this crystal", "method": {"name": "an optimally tuned hybrid, starting from the crystal as relaxed in r²SCAN", "program": "Our DFT code; Quantum ESPRESSO 7.5 and the patched development version 8.0dev_s227 for the tuning; Wannier90 4.0.3", "run_in": "an optimally tuned hybrid", "in_general": "It is a PBE-based variant of Wing et al.'s hybrid (arXiv:2012.03278). Exact exchange has a share 1/ε∞ at long range. At short range it is tuned until removing an electron from a valence Wannier function costs its level's depth. Elements beyond Ni bring spin–orbit coupling. On 16 simple solids' measured cells, ours missed measured gaps by 0.13 eV on average, 0.4 at worst, allowing for omitted zero-point motion. Quantum ESPRESSO gives the energies, Wannier90 the function, pydefect the images' term and our DFT code the bands. Our own scripts find the share and the function's level and spread, and take spin–orbit coupling and off-mesh edges from a simpler hybrid.", "caveats": ["With r²SCAN's permittivity in place of a hybrid's, this version's gaps lay 0.1 eV under the published method's on average in 16 solids, and 0.3 eV under at most.", "Our PAW files hold the 4f electrons of Sm in the core, as those of a trivalent ion, so its 4f moments and levels are left out unless a method treats that shell by name."]}, "notes": ["The crystal as relaxed in r²SCAN was calculated, with no atom moved, in a hybrid based on PBE whose share of exact exchange changes smoothly with the distance between electrons, from one value to another, and is half-way at 1.3 Å. That distance, set by a range parameter of 0.2 per bohr, is held fixed. Quantum ESPRESSO and Wannier90 tuned the share, and our DFT code gave the bands.", "The share at short range was tuned on a Wannier function of the topmost isolated valence bands (9 per formula unit), the one whose mean level was highest in a first trial. Its centre is at O, and its spread is 1.30 Å².", "The 4f electrons of Sm are held in the core, so this is the gap between the other bands, and any 4f level inside it is missed. The hybrid's stated error wasn't measured on such crystals.", "Our DFT code can't include spin–orbit coupling with that core."], "values": {"band_gap_by_the_optimally_tuned_hybrid_in_eV": 5.92, "excess_of_the_least_direct_gap_over_the_band_gap_by_the_optimally_tuned_hybrid_in_eV": 0.15, "tuned_share_of_exact_exchange_at_short_range_in_%": 24.6, "spread_of_the_Wannier_function_that_it's_tuned_on_in_Å²": 1.3}, "structure": {"cell": {"a": 14.233, "b": 3.614, "c": 8.856, "beta": 99.92}, "sites": [["Sm", "4i", 0.1348, 0, 0.4879], ["Sm", "4i", 0.1904, 0, 0.1377], ["Sm", "4i", 0.4663, 0, 0.188], ["O", "2a", 0, 0, 0], ["O", "4i", 0.027, 0, 0.6558], ["O", "4i", 0.2963, 0, 0.3744], ["O", "4i", 0.3248, 0, 0.0279], ["O", "4i", 0.3712, 0, 0.7155]], "relaxed_in": "r²SCAN", "starting_structure": "a measured one from the Crystallography Open Database"}, "notes_on_the_results": {"notes": ["At long range the share is 23.6%, the inverse of the electronic permittivity, which by perturbation theory in r²SCAN is 4.24, the mean of the principal values 4.12, 4.30 and 4.30.", "In exact theory, taking an electron out of the highest filled level costs just that level's depth. A solid's bands are too spread out to show whether a hybrid obeys this, so it is asked of the function. In a cell of 45 atoms, with 0.56 eV added for the hole's periodic images, taking the electron out cost 0.03 eV more than the depth at a share of 24%, and 0.18 eV less than the depth at a share of 29%. A straight line through those gives the tuned share, 24.6%. An error of a tenth in the images' term would move that by 1.3 points.", "Band gap in the tuned hybrid, without spin–orbit coupling: 5.92 eV, indirect, from Γ to the zone-boundary point k = (1, 0, 0). The least direct gap is 6.07 eV, at a point near k = (0.88, 0, −0.06). Here k is in the reciprocal axes of the conventional cell."]}, "run_times": {"this_calculation": ["Our DFT code, r²SCAN DFPT permittivity and Born charges with their ground state (15 atoms, 60 k-points, 80-point k-mesh for the field's response in a reduced basis): 2.2 min on 16 vCPUs (Intel Xeon).", "pydefect, image-charge correction: 2 s on 4 vCPUs (Intel Xeon).", "Our DFT code, PBE-based global hybrid single point with band energies (15 atoms, 25 k-points, bands at 8 k-points): 2.6 min on 16 vCPUs (AMD EPYC).", "Our DFT code, range-separated hybrid single point (15 atoms, 25 k-points): 35 s on 16 vCPUs (Intel Xeon)."]}}